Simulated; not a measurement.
{"formula": "Rb2TeI6", "space_group": "Fm-3m", "property": "relaxed structure and ground state", "method": {"name": "r²SCAN", "program": "ABINIT 10.8.3", "in_general": "The crystal is relaxed with density functional theory in ABINIT, a plane-wave PAW code, using r²SCAN, a meta-GGA functional, with spin. DFT starts from a learned potential's guess (PET-MAD or PET-OMat) where that lies near the starting structure, and from the starting structure too where the guess goes far. A few collinear magnetic orders are tried wherever a moment survives, and the relaxation keeps the starting symmetry unless such an order lowers it. All this is at 0 K, for perfectly ordered crystals, without zero-point energy, spin–orbit coupling, a Hubbard U or long-range dispersion forces. ABINIT's PAW files are the JTH set, which was made with PBE.", "caveats": ["Spin–orbit coupling, which is left out, may narrow this gap. In our tests on 207 iodides, pooled over methods from PBE and r²SCAN to hybrids and G₀W₀, it took 0.2 eV off the gap in the median, and up to 0.5."]}, "structure": {"cell": {"a": 11.776}, "sites": [["Rb", "8c", 0.25, 0.25, 0.25], ["Te", "4a", 0, 0, 0], ["I", "24e", 0.2507, 0, 0]], "relaxed_in": "r²SCAN", "starting_structure": "a calculated one from the Materials Cloud three-dimensional crystals database, as copied in the data set Massive Atomic Diversity", "before_relaxation": {"space_group": "Fm-3m", "cell": {"a": 11.494}, "sites": [["Rb", "8c", 0.25, 0.25, 0.25], ["Te", "4a", 0, 0, 0], ["I", "24e", 0.2546, 0, 0]]}}, "values": {"volume_Å3_per_atom": 45.37, "density_g_per_cm3": 4.31, "formation_energy_eV_per_atom": -0.887, "band_gap_eV": 1.46, "least_direct_gap_eV": 1.83, "magnetic_order": "none"}, "notes_on_the_results": {"notes": ["Relaxed Rb₂TeI₆: space group Fm-3m, 9 atoms in the primitive cell, 45.37 Å³ per atom, 4.31 g/cm³", "Neighbours: Rb has 12 I at 4.16 Å [RbI₁₂ cuboctahedron]. Te has 6 I at 2.95 Å [TeI₆ octahedron]. I has 1 Te at 2.95 Å and 4 Rb at 4.16 Å.", "Formation energy: −0.887 eV per atom, from bcc Rb (space group Im-3m), trigonal Te (space group P3_121) and solid I₂ (space group Cmce).", "Magnetism: no moments survive from a start with parallel spins.", "Band gap (r²SCAN): 1.46 eV, indirect, from Γ to L. The least direct gap is 1.83 eV, at L. Spin–orbit coupling, which is left out, may narrow this gap. In our tests on 207 iodides, pooled over methods from PBE and r²SCAN to hybrids and G₀W₀, it took 0.2 eV off the gap in the median, and up to 0.5."]}, "run_times": {"this_calculation": ["ABINIT, r²SCAN single point (9 atoms, 16 k-points, spin-polarised, light settings): 2.2 min on 16 vCPUs (AMD EPYC).", "The learned potential PET-OMat, finite-difference Hessian to precondition DFT's relaxation, 2 runs (9 atoms): 11 to 12 s each on 4 vCPUs (AMD EPYC).", "ABINIT, r²SCAN relaxation, 2 runs (9 atoms, 3 steps): 5.5 min (16 k-points) and 6.7 min (4×4×4 k-mesh) on 16 vCPUs (AMD EPYC).", "ABINIT, r²SCAN single point with band energies (9 atoms, 3×3×3 k-mesh, bands at 42 k-points): 3.8 min on 16 vCPUs (AMD EPYC).", "Together these used 4.9 vCPU-hours."]}}